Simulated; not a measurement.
{"formula": "LaZnGe", "space_group": "P-6m2", "property": "relaxed structure and formation energy", "method": {"name": "r²SCAN", "program": "dft", "known_error": "On alloys and other crystals with few anions or none in our tests, it missed measured formation enthalpies by 0.05 eV per atom and volumes by 1.5% on average. Its competing phases and elements may have used any of our builds. Put on one zero, their energies agreed within 0.13 meV per atom in nine of ten, but about one magnetic run in fifty ended in another state."}, "notes": ["A learned potential took the relaxation's first steps, and DFT finished it. No distortion of lower symmetry was looked for, except any that an order of spins or orbitals brings, so the crystal may be unstable against one.", "The hull is built from a list of measured and predicted phases of these elements, in the same method. Most of those were relaxed by a learned potential and then loosely by DFT, which in a few left the potential's cell as it was.", "The states at the Fermi level are averaged over about 0.1 eV.", "The formation energy is relative to double hcp La, hcp Zn and diamond Ge."], "caution": "Some of these results are doubtful; see the notes after them.", "structure": {"cell": {"a": 4.268, "c": 4.416}, "sites": [["La", "1a", 0, 0, 0], ["Zn", "1d", "1/3", "2/3", 0.5], ["Ge", "1f", "2/3", "1/3", 0.5]], "relaxed_in": "r²SCAN", "before_relaxation": {"source": "a calculated one from the Alexandria database", "space_group": "P-6m2", "cell": {"a": 4.301, "c": 4.38}, "sites": [["La", "1a", 0, 0, 0], ["Zn", "1d", "1/3", "2/3", 0.5], ["Ge", "1f", "2/3", "1/3", 0.5]]}}, "values": {"formation_energy_eV_per_atom": -0.79, "energy_above_hull_meV_per_atom": 12, "cohesive_energy_eV_per_atom": 3.88, "band_gap_eV": 0.0, "states_at_fermi_level_per_eV_per_atom": 0.56, "unenhanced_sommerfeld_coefficient_mJ_per_K2_per_mol_of_atoms": 1.31, "density_g_per_cm3": 6.6, "volume_Å3_per_atom": 23.22, "magnetic_order": "none", "dimensions_of_bonding": 3, "is_polar": false, "nearest_neighbours_Å": {"Zn–Ge": 2.46, "La–Zn": 3.31}, "neighbours": {"La": "6 Zn at 3.31 Å and 6 Ge at 3.31 Å", "Zn": "3 Ge at 2.46 Å and 6 La at 3.31 Å", "Ge": "3 Zn at 2.46 Å and 6 La at 3.31 Å"}, "lowest_mixture_of_other_formulas": [{"formula": "La3Zn2Ge4", "space_group": "C2/m", "share_of_atoms": 0.538, "formation_energy_eV_per_atom": -0.809, "structure_is_from": "Alexandria"}, {"formula": "La2Zn5Ge", "space_group": "Cmcm", "share_of_atoms": 0.342, "formation_energy_eV_per_atom": -0.537, "structure_is_by_analogy": true}, {"formula": "La4Ge3", "space_group": "I-43d", "share_of_atoms": 0.12, "formation_energy_eV_per_atom": -0.974, "structure_is_by_analogy": true}], "energy_above_that_mixture_meV_per_atom": -54}, "notes_on_the_results": {"notes": ["The crystal lies 12 meV per atom above another structure of this formula, one built by analogy with a form of PrZnGe, in space group P6_3/mmc. That structure has a formation energy of −0.802 eV per atom and 23.2 Å³ per atom, and is listed with 12 atoms in its primitive cell. On its own mesh of k-points, that structure's gap is zero in r²SCAN.", "No lower state came from starting with parallel or opposed spins. The first, coarse run had moments, which died in the relaxation."]}, "run_times": {"relaxation_and_ground_state": ["The learned potential PET-MAD, first guess at the structure, which DFT may not use (3 atoms): 16 s on 4 vCPUs (AMD EPYC).", "r²SCAN single point, 8 runs: from 8 s (3 atoms, 8×8×8 k-mesh, light settings) to 33 s (6 atoms, 256 k-points, spin-polarised, light settings) on 4 vCPUs (Intel Xeon), summing to 2.1 min.", "r²SCAN relaxation, 2 runs (3 atoms, 9×9×9 k-mesh, spin-polarised, 4 steps): 24 to 28 s each on 4 vCPUs (Intel Xeon).", "r²SCAN relaxation (3 atoms, 3,840 k-points, 4 steps): 10 s on 16 vCPUs (Intel Xeon).", "r²SCAN single point with band energies (3 atoms, 9×9×9 k-mesh, bands at 236 k-points): 14 s on 4 vCPUs (Intel Xeon).", "Together these used 17 vCPU-minutes."]}}